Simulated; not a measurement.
{"formula": "Be4B", "space_group": "P4/nmm", "property": "relaxed structure and ground state", "method": {"name": "rev-vdW-DF2", "program": "VASP 6.6.1", "in_general": "The crystal is relaxed with density functional theory in VASP, a plane-wave PAW code, using rev-vdW-DF2, a nonlocal van der Waals functional, with spin. DFT starts from a learned potential's guess (PET-MAD or PET-OMat) where that lies near the starting structure, and from the starting structure too where the guess goes far. A few collinear magnetic orders are tried wherever a moment survives, and the relaxation keeps the starting symmetry unless such an order lowers it. All this is at 0 K, for perfectly ordered crystals, without zero-point energy, spin–orbit coupling or a Hubbard U. VASP gives the energies, forces and stresses, and our own optimiser moves the atoms and the cell, with the stress corrected for the finite cutoff."}, "values": {"volume_Å3_per_atom": 7.81, "density_g_per_cm3": 1.99, "formation_energy_eV_per_atom": -0.027, "band_gap_eV": 0.0, "magnetic_order": "none"}, "structure": {"origin_choice": 2, "cell": {"a": 3.34, "c": 7.001}, "sites": [["Be", "2a", 0.75, 0.25, 0], ["Be", "2c", 0.25, 0.25, 0.4812], ["Be", "4f", 0.75, 0.25, 0.3046], ["B", "2c", 0.25, 0.25, 0.1688]], "relaxed_in": "rev-vdW-DF2", "starting_structure": "a measured one from the Crystallography Open Database", "before_relaxation": {"space_group": "P4/nmm", "origin_choice": 2, "cell": {"a": 3.369, "c": 7.05}, "sites": [["Be", "2a", 0.75, 0.25, 0], ["Be", "2c", 0.25, 0.25, 0.481], ["Be", "4f", 0.75, 0.25, 0.304], ["B", "2c", 0.25, 0.25, 0.169]]}}, "measured": ["Measured at an unlisted temperature: a = 3.369 Å and c = 7.050 Å (Becher and Schäfer, Zeitschrift für anorganische und allgemeine Chemie, 1962; COD 1511458). The relaxed volume is 2.4% smaller. In the measured cell, the relaxed fractional coordinates put every atom within 0.01 Å of its measured place."], "notes_on_the_results": {"notes": ["Relaxed Be₄B: space group P4/nmm, 10 atoms in the primitive cell, 7.81 Å³ per atom, 1.99 g/cm³", "Neighbours: Be1 has 4 B at 2.05 Å and 6 Be (2 at 2.13 and 4 at 2.36 Å) [BeB₄ tetrahedron]. Be2 has 12 Be (4 at 2.08, 4 at 2.24 and 4 at 2.38 Å) and 1 B at 2.19 Å. Be3 has 2 B at 1.92 Å and 9 Be at 2.08 to 2.36 Å. B has 9 Be (4 at 1.92, 4 at 2.05 and 1 at 2.19 Å).", "Formation energy: −0.027 eV per atom, from hcp Be (space group P6_3/mmc) and α-rhombohedral B (space group R-3m).", "Magnetism: no moments survive from a start with parallel spins.", "Band gap (rev-vdW-DF2): none, so it is a metal. The density of states at the Fermi level, averaged over about 0.1 eV, is 0.09 per eV per atom."]}, "run_times": {"this_calculation": ["VASP, rev-vdW-DF2 single point, 2 runs (10 atoms): 19 s (64 k-points, spin-polarised, light settings) and 95 s (576 k-points) on 16 vCPUs (AMD EPYC).", "The learned potential PET-OMat, finite-difference Hessian to precondition DFT's relaxation, 2 runs (10 atoms): 10 to 12 s each on 4 vCPUs (AMD EPYC).", "VASP, rev-vdW-DF2 relaxation, 2 runs (10 atoms, 3 steps): 48 s (294 k-points) and 48 s (576 k-points) on 16 vCPUs (AMD EPYC).", "VASP, rev-vdW-DF2 single point with band energies (10 atoms, 576 k-points, bands at 148 k-points): 46 s on 16 vCPUs (AMD EPYC).", "Together these used 70 vCPU-minutes."]}}